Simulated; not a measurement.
{"what": "The least recoil energy that knocks Al off a surface, as in sputtering and in the ion step of plasma atomic layer etching", "surface": "bare Al(110)", "kick": "It's given to the Al atom, along the outward normal.", "series": "Other records change the material, its ending, the modifier, its coverage, the kicked atoms or the angle.", "method": "Born–Oppenheimer molecular dynamics in plane-wave PAW DFT, with r²SCAN in VASP, a cutoff of 400 eV and no dipole correction. It has a shifted 2×2 mesh, Gaussian smearing of 0.2 eV, whose free energy it follows, and the PAW file Al.", "search": "The kicked atoms are given one common velocity, and the rest start still, at 0 K. Velocity Verlet moves them on VASP's forces, with no thermostat and a time step that keeps each move under about 0.1 Å. As bonds stretch, the electrons are solved again from spin-polarised starts, and a lower state is taken. A trial near the threshold then goes back to about where that state became the lower. The energy that it still gains is added to the outward motion of the kicked atoms and their ligands. A trial ends once the leading atom has turned back, or has come clear, with whatever it carries, by 2.5 Å more than the covalent radii's sum and at least 4 Å, or by 0.8 Å less once it's over the whole slab and pulled by under 0.2 eV/Å. One that does neither in 1.6 ps or 700 steps, or that nears the slab's next image, counts as not leaving. One that is clear counts as leaving if it has energy to spare. That is its kinetic energy along the normal, less the binding that remains and the numerical drift of the total energy, of which a hot molecule, or one with atoms that weren't kicked, is charged only its rise's share. The binding comes from the slab and the fragment calculated apart, each neutral and as it stands. Kicks are tried until one that takes it off and one that doesn't lie within 6%. That assumes that a stronger kick never does less, which can fail where the atom runs into others or can take them with it. Where that seemed likely, a weaker kick was tried too.", "limits": "This is one site and one direction, and counts only the first flight. What leaves is taken to be neutral, and the electrons stay in their lowest state that was found. Their total spin is free to change, which a real flight may be too quick for, and would then cost more. There are no vibrations, which would spread the threshold, and no spin–orbit coupling, which would lower it for a heavy open-shell atom. It isn't the ion energy at which sputtering begins, since an ion passes on only part of its energy, and that has to be turned outwards.", "check_against_measurements": "Three thresholds in r²SCAN were checked against electron-beam damage. A threshold's largest part is the energy to free an atom, which was checked by 24 elements' cohesive energies, without zero-point or spin–orbit terms. In r²SCAN those are a mean of 0.36 eV (6%) off, and the differences between elements 0.51 eV (25%), of which 94% have the right sign. The three thresholds meet the marks that were set beforehand, but those differences miss theirs, of 20%, so a comparison between elemental solids is rough. Al's own cohesive energy is 3.61 eV, 6.5% over the measured one (Kittel, 2005).", "slab": "Al₆₄, over 90 Å². The slab was cut from the bulk crystal, with 8 atomic layers. The lowest 3 are held at the bulk's places. Its lattice is r²SCAN+rVV10's, from our DFT code. Its free atoms were relaxed in r²SCAN in VASP, to a largest force of 0.04 eV/Å. The relaxation was local, and in this one cell, so it can miss a reconstruction of the real face.", "threshold_in_r²SCAN": {"eV": 3.97, "between_eV": [3.888, 4.102], "found": "where the spare energy vanishes, by interpolation", "the_Al_leaves_just_above_it_as": "Al", "ratio_to_the_frozen_removal_energy": 1.03}, "the_kicked_atoms": {"about": "In r²SCAN, before the kick. Bonds are judged by distance, up to 1.25 times the covalent radii's sum, but none is counted between a compound's cations, and only one for an H on a non-metal. Bader's charges scatter by about 0.1 e between like atoms.", "kicked_mass_Da": 27.0, "depth_of_the_Al_under_the_highest_atom_Å": 0.0, "bonds_to_the_rest_Å": {"Al–Al": [2.76, 2.76, 2.76, 2.76, 2.76, 2.82, 2.82]}, "Bader_charges_e": {"the_kicked_Al": -0.13, "mean_of_the_atoms_that_hold_it": {"Al": 0.04}}}, "frozen_removal_energy": {"about": "The energy to take the kicked atoms far away with every atom frozen, theirs and the slab's, as single points on the r²SCAN structure. The slab and the free atoms are each neutral, and each the lowest that a few starting spins led to. The other methods start from r²SCAN's electronic states, and only rVV10 has long-range dispersion. Nothing relaxes, so it's more than a desorption energy.", "eV": {"r²SCAN": 3.84, "r²SCAN+rVV10": 4.0, "PBEsol": 4.06, "RPBE": 3.32}, "the_methods": "agree that it costs energy", "spread_eV": 0.74, "spread_%_of_r²SCAN's": 19.2, "moments_in_r²SCAN_μB": {"free Al": 1, "the slab that is left": 0.0}}, "trials_in_r²SCAN": [{"kick_eV": 3.888, "outcome": "Al comes clear, but would fall back", "after_fs": 141, "steps_calculated": 53, "highest_rise_Å": 4.21, "kinetic_energy_along_the_normal_eV": 0.24, "binding_that_remains_eV": 0.31, "spare_eV": -0.08, "gained_by_changes_of_spin_state_eV": 0.03, "drift_of_the_total_energy_%_of_the_kick": 0.3}, {"kick_eV": 4.102, "outcome": "Al leaves", "after_fs": 128, "steps_calculated": 51, "highest_rise_Å": 4.25, "kinetic_energy_along_the_normal_eV": 0.45, "binding_that_remains_eV": 0.3, "spare_eV": 0.14, "gained_by_changes_of_spin_state_eV": 0.03, "drift_of_the_total_energy_%_of_the_kick": 0.5}, {"kick_eV": 5.673, "outcome": "Al leaves", "after_fs": 85, "steps_calculated": 47, "highest_rise_Å": 4.2, "kinetic_energy_along_the_normal_eV": 2.06, "binding_that_remains_eV": 0.31, "spare_eV": 1.75, "gained_by_changes_of_spin_state_eV": 0.06, "drift_of_the_total_energy_%_of_the_kick": 0.2}], "the_slowest_flight_that_left": {"about": "In r²SCAN, after the kick of 4.102 eV. The rise, the kinetic energy and the pull are along the normal, for the centre of mass of the kicked atoms with any ligands that hung on them, less any that have broken away. Their moment is that within the PAW spheres, which hold only part of it.", "columns": ["fs", "rise_Å", "kinetic_energy_eV", "the_cell's_potential_energy_eV", "pull_back_eV_per_Å", "moment_μB"], "rows": [[9.73, 0.52, 3.74, 0.36, 1.12, 0.0], [20.57, 1.05, 3.11, 0.98, 1.14, 0.0], [30.44, 1.5, 2.63, 1.43, 1.0, 0.0], [43.45, 2.04, 2.11, 1.94, 0.96, 0.0], [58.16, 2.57, 1.58, 2.46, 0.98, 0.0], [72.36, 3.01, 1.17, 2.88, 0.9, 0.0], [92.94, 3.54, 0.73, 3.32, 0.73, 0.0], [116.28, 4.03, 0.52, 3.54, 0.36, 0.1]], "hardest_pull_eV_per_Å": 1.2, "at_a_rise_of_Å": 0.7, "as_Al_comes_clear": {"angle_from_the_normal_deg": 0, "kinetic_energy_of_its_sideways_motion_eV": 0.0, "kinetic_energy_of_the_slab_eV": 0.06, "largest_move_of_an_atom_of_the_slab_Å": 0.23}}, "least_energy_of_a_particle_that_could_give_the_kick": {"about": "By the kinematics of one elastic head-on collision, from the r²SCAN threshold. They hold only for one direct hit from behind the atom, as by an electron that has crossed a thin foil, and aren't thresholds for a plasma's ions.", "an_ion_eV": {"He": 8.82, "Ne": 4.05, "Ar": 4.12, "Kr": 5.38, "Xe": 7.01}, "an_electron_keV": 46.7}, "tests_of_the_method": {"The frozen removal energy in r²SCAN on a shifted 3×4 mesh": {"eV": 3.9, "difference_eV": 0.06, "difference_%": 1.6}}, "structure": {"about": "In Å, with atoms counted from 0.", "cell": [[11.281, 0.0, 0.0], [0.0, 7.977, 0.0], [0.0, 0.0, 23.9]], "symbols": ["Al", "Al", "Al", "Al", "Al", "Al", "Al", "Al", "Al", "Al", "Al", "Al", "Al", "Al", "Al", "Al", "Al", "Al", "Al", "Al", "Al", "Al", "Al", "Al", "Al", "Al", "Al", "Al", "Al", "Al", "Al", "Al", "Al", "Al", "Al", "Al", "Al", "Al", "Al", "Al", "Al", "Al", "Al", "Al", "Al", "Al", "Al", "Al", "Al", "Al", "Al", "Al", "Al", "Al", "Al", "Al", "Al", "Al", "Al", "Al", "Al", "Al", "Al", "Al"], "positions": [[1.41, 1.994, 2.0], [1.41, 5.983, 2.0], [4.23, 1.994, 2.0], [4.23, 5.983, 2.0], [7.051, 1.994, 2.0], [7.051, 5.983, 2.0], [9.871, 1.994, 2.0], [9.871, 5.983, 2.0], [2.82, 3.988, 3.41], [2.82, 0.0, 3.41], [5.64, 3.988, 3.41], [5.64, 0.0, 3.41], [8.461, 3.988, 3.41], [8.461, 0.0, 3.41], [0.0, 3.988, 3.41], [0.0, 0.0, 3.41], [4.23, 5.983, 4.82], [4.23, 1.994, 4.82], [7.051, 5.983, 4.82], [7.051, 1.994, 4.82], [9.871, 5.983, 4.82], [9.871, 1.994, 4.82], [1.41, 5.983, 4.82], [1.41, 1.994, 4.82], [5.64, 0.0, 6.252], [5.64, 3.988, 6.252], [8.461, 0.0, 6.252], [8.461, 3.988, 6.252], [0.0, 0.0, 6.252], [0.0, 3.988, 6.252], [2.82, 0.0, 6.251], [2.82, 3.989, 6.251], [7.051, 1.994, 7.736], [7.051, 5.983, 7.736], [9.871, 1.994, 7.736], [9.871, 5.983, 7.736], [1.41, 1.994, 7.736], [1.41, 5.983, 7.736], [4.23, 1.994, 7.736], [4.23, 5.983, 7.736], [8.461, 3.988, 9.138], [8.461, 0.0, 9.138], [0.0, 3.988, 9.138], [0.0, 0.0, 9.138], [2.82, 3.988, 9.138], [2.82, 0.0, 9.138], [5.641, 3.988, 9.138], [5.641, 0.0, 9.138], [9.871, 5.983, 10.615], [9.871, 1.994, 10.615], [1.41, 5.983, 10.615], [1.41, 1.994, 10.615], [4.23, 5.983, 10.615], [4.23, 1.994, 10.615], [7.05, 5.983, 10.615], [7.05, 1.994, 10.615], [0.0, 0.0, 11.896], [0.0, 3.988, 11.896], [2.82, 0.0, 11.896], [2.82, 3.988, 11.896], [5.64, 0.0, 11.896], [5.64, 3.988, 11.896], [8.461, 0.0, 11.896], [8.461, 3.988, 11.896]], "held_atoms": [0, 1, 2, 3, 4, 5, 6, 7, 8, 9, 10, 11, 12, 13, 14, 15, 16, 17, 18, 19, 20, 21, 22, 23], "kicked_atoms": [56], "direction_of_the_kick": [0, 0, 1], "moves_of_over_0.2_Å_by_the_end_of_the_trial_at_4.102_eV": {"Al 56": [0.0, 0.0, 4.25], "Al 58": [0.05, 0.0, 0.23], "Al 62": [-0.05, 0.0, 0.23]}}, "run_times": ["r²SCAN relaxation in VASP (64 atoms): 599 s on 32 vCPUs (AMD EPYC).", "single point in VASP (r²SCAN), 7 runs (63 to 64 atoms): 118 to 461 s each on 32 vCPUs (AMD EPYC, Intel Xeon).", "single points of a free atom or molecule in VASP, in several spin states (r²SCAN) (1 atoms): 30 s on 16 vCPUs (AMD EPYC).", "a leg of a r²SCAN trajectory in VASP, 4 runs (64 atoms): 808 to 4,553 s each on 32 vCPUs (AMD EPYC, Intel Xeon).", "single points in VASP (r²SCAN, r²SCAN+rVV10, PBEsol, RPBE), 2 runs (63 to 64 atoms): 164 to 180 s each on 32 vCPUs (Intel Xeon).", "single points of a free atom or molecule in VASP, in several spin states (r²SCAN, r²SCAN+rVV10, PBEsol, RPBE) (1 atoms): 40 s on 16 vCPUs (AMD EPYC).", "r²SCAN single point in VASP, with Bader's charges by critic2 (64 atoms): 140 s on 32 vCPUs (AMD EPYC)."]}